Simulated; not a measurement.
{"formula": "Cs2Rh2NpS6", "space_group": "C2/m", "property": "Bader charges", "method": {"name": "r²SCAN+rVV10, with Bader's analysis of the density", "program": "our DFT code", "known_error": "In our tests on over 100 crystals, our DFT code's and VASP's mean charges of an element differed by 0.01 e in the median, and by about 0.3 e at most, in perchlorates, where our DFT code's match a calculation with all the electrons."}, "notes": ["A Bader charge is not an oxidation state: in a salt it's usually smaller, and in an alloy it also counts how the atoms share the space.", "Our own script averages the atoms' charges, and gives any maximum of the density on a bond between two like atoms of a non-metal or metalloid to those atoms.", "The values leave out spin–orbit coupling.", "The remaining notes are on the crystal's structure and ground state.", "A partly filled 5f shell has several states in r²SCAN, and a calculation can end in one that is up to 0.1 eV per atom above the lowest, with another gap and another ranking of the magnetic orders.", "The ground state's moments on neptunium are the spins alone, without the orbital moments that spin–orbit coupling brings. The real moments on neptunium, and their order, may be quite different, or they may vanish.", "r²SCAN puts the filled 5f levels of neptunium too high and the empty ones too low, so the real gap may be much wider than r²SCAN's.", "r²SCAN+rVV10 can choose the wrong magnetic order, or give one to a crystal that really has none."], "caution": "The crystal's structure or ground state is in some doubt; see the notes after the results.", "structure": {"cell": {"a": 6.204, "b": 10.936, "c": 8.379, "beta": 102.78}, "sites": [["Cs", "4g", 0, 0.1627, 0], ["Rh", "4h", 0, 0.3341, 0.5], ["Np", "2c", 0, 0, 0.5], ["S", "4i", 0.3203, 0, 0.3288], ["S", "8j", 0.2322, 0.1829, 0.6669]], "relaxed_in": "r²SCAN+rVV10", "starting_structure": "a calculated one from the Alexandria database"}, "values": {"mean_charges_e": {"Cs": 0.8, "Rh": 0.61, "Np": 1.97, "S": -0.8}, "mean_basin_volumes_Å3": {"Cs": 34.7, "Rh": 14.2, "Np": 18.8, "S": 25.5}}, "ground_state": {"method": "r²SCAN+rVV10", "program": "our DFT code", "energy_above_hull_meV_per_atom": null, "magnetic_order": "antiferromagnetic", "kind_of_order_is_decided_in_this_method": false}, "notes_on_the_results": {"notes": ["The basins leave out 3% of the cell, where the density is under 0.001 electrons per bohr³.", "The remaining notes are on the crystal's structure and ground state.", "The magnetic order is undecided, since the states that were compared may fill their orbitals differently.", "The gap can differ in other magnetic orders that lie close in energy.", "The f electrons can settle in several states here, and a plain start needn't reach the lowest. So after a first relaxation and search of the magnetic orders, our DFT code searched for it, on coarse settings and with no symmetry imposed. The r²SCAN+rVV10 structure and order were then found again, starting from that search's orbitals. A lower state may still exist, as in a larger cell. The crystal isn't compared with competing phases, since their orbitals weren't searched in that way. The ground state wasn't run with spin–orbit coupling."]}, "run_times": {"this_property": ["Our DFT code, r²SCAN+rVV10 single point with Bader charges (22 atoms, 72 k-points, spin-polarised): 26 min on 4 vCPUs (Intel Xeon)."]}}